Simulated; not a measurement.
{"formula": "In3CrF6", "space_group": "R-3", "property": "a calculation that gave no result", "of": {"calculation": "magnetocrystalline anisotropy", "settings": {"functional": "r2SCAN", "self-consistent": false}}, "method": {"name": "magnetocrystalline anisotropy, for the crystal as relaxed in r²SCAN+U (U = 1 eV on Cr)", "program": "dft"}, "notes": ["The remaining notes are on the crystal's structure and ground state.", "In our tests on five chlorides and bromides, the gap in r²SCAN with a U was up to 1.5 eV too narrow. We have tested no fluoride, whose gap may be several eV too narrow.", "r²SCAN+U can choose the wrong magnetic order, or give one to a crystal that really has none."], "caution": "The crystal's structure or ground state is in some doubt; see the notes after the results.", "structure": {"cell": {"a": 8.914, "c": 14.353}, "sites": [["In", "18f", 0.0294, 0.2395, 0.2502], ["Cr", "3a", 0, 0, 0], ["Cr", "3b", 0, 0, 0.5], ["F", "18f", 0.0898, 0.2071, 0.5738], ["F", "18f", 0.0991, 0.8951, 0.9223]], "relaxed_in": "r²SCAN+U (U = 1 eV on Cr)", "starting_structure": "a calculated one from the Alexandria database"}, "ground_state": {"method": "r²SCAN+U", "program": "dft", "energy_above_hull_meV_per_atom": 20, "magnetic_order": "ferromagnetic", "kind_of_order_is_decided_in_this_method": false}, "notes_on_the_results": {"notes": ["The anisotropy is not settled, since the spins' response to spin–orbit coupling comes out unstable in second variation. Self-consistent runs, which don't need that response, weren't made. An unstable response may be the method's fault, or the calculated collinear order may be no minimum.", "The remaining notes are on the crystal's structure and ground state.", "The magnetic order is undecided, since the lowest states are too close to rank with confidence.", "The gap depends on the order: in r²SCAN+U and on the same k-points, another state, with opposed spins and no net moment, has a gap that is 0.18 eV wider."]}, "run_times": {"this_calculation": ["r²SCAN single point with force-theorem magnetic anisotropy, stopped by an error, 3 runs (20 atoms, 32 k-points, spin-polarised): 27 to 43 s each on 16 vCPUs (AMD EPYC), summing to 98 s.", "r²SCAN single point (20 atoms, 32 k-points, spin-polarised): 36 s on 4 vCPUs (AMD EPYC).", "pymatgen, Ewald sums of magnetic dipoles: 1 s on 4 vCPUs (Intel Xeon).", "Together these used 29 vCPU-minutes."]}}